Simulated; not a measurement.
{"formula": "C13H10ClNO", "space_group": "P2_1", "property": "relaxed structure and formation energy", "method": {"name": "r²SCAN+rVV10", "program": "dft", "known_error": "On molecular and organic crystals with hydrogen in our tests, none with a Hubbard U, it put 14 formation energies 0.1 eV per atom below their measured enthalpies, and made volumes 5% too small, on average. Its competing phases and elements may have used any of our builds. Put on one zero, their energies agreed within 0.13 meV per atom in nine of ten, but about one magnetic run in fifty ended in another state."}, "notes": ["The hull is built from a list of measured and predicted phases of these elements, in the same method. Most of those were relaxed by a learned potential and then loosely by DFT, which in a few left the potential's cell as it was.", "The formation energy leaves out zero-point energy, which matters with so much hydrogen, and in our tests those of compounds rich in N–H bonds lay 0.06 to 0.19 eV per atom below their measured enthalpies.", "The cohesive energy is relative to free atoms, and not to free molecules.", "An organic compound can lie far above the hull and still keep, since its bonds change only over high barriers.", "The groups are judged by their atoms' distances, and leave out bonds to metals.", "A label such as C1 counts that element's sites, in the structure's order.", "The formation energy is relative to graphite, H₂ molecules, O₂ molecules, N₂ molecules and Cl₂ molecules.", "Our list of phases has no other structure of this formula, so none was compared.", "In a crystal of molecules, the gap in r²SCAN+rVV10 was typically 35 to 45% narrower than by G₀W₀ in our tests."], "values": {"formation_energy_eV_per_atom": -0.098, "energy_above_hull_meV_per_atom": 238, "cohesive_energy_eV_per_atom": 5.2, "band_gap_eV": 3.87, "gap_is_direct": true, "least_direct_gap_eV": 3.87, "density_g_per_cm3": 1.42, "volume_Å3_per_atom": 10.42, "magnetic_order": "none", "covalent_groups_of_non_metals_per_formula_unit": {"C13H10ClNO": 1}, "dimensions_of_bonding": 0, "is_polar": true, "nearest_neighbours_Å": {"H–N": 1.02, "C–H": 1.08, "C–O": 1.23, "C–C": 1.39, "C–Cl": 1.74}, "neighbours": {"C1, C2, C7, C9, C10, C11, C12 and C13": "1 H at 1.08 to 1.09 Å and 2 C at 1.39 to 1.40 Å (C–C–C 119 to 121°)", "C3": "2 C at 1.39 Å (122° apart) and 1 Cl at 1.74 Å", "C4": "1 H at 1.10 Å, 1 O at 1.23 Å and 1 N at 1.33 Å (O–C–N 125°)", "C5 and C8": "3 C at 1.40 to 1.48 Å", "C6": "2 C at 1.39 and 1.40 Å and 1 N at 1.42 Å", "H1, H2, H3, H5, H6, H7, H8, H9 and H10": "1 C at 1.08 to 1.10 Å", "H4": "1 N at 1.02 Å, facing 1 O at 1.82 Å (N–H···O 140°)", "O": "1 C at 1.23 Å", "N": "1 H at 1.02 Å and 2 C at 1.33 and 1.42 Å (C–N–C 124°)", "Cl": "1 C at 1.74 Å"}, "lowest_mixture_of_other_formulas": [{"formula": "C", "share_of_atoms": 0.462}, {"formula": "NH4Cl", "space_group": "P-43m", "share_of_atoms": 0.231, "formation_energy_eV_per_atom": -0.706, "structure_is_from": "the Materials Project"}, {"formula": "CH4", "space_group": "I-43m", "share_of_atoms": 0.192, "formation_energy_eV_per_atom": -0.258, "structure_is_from": "the Materials Project"}, {"formula": "H2O", "space_group": "R-3", "share_of_atoms": 0.115, "formation_energy_eV_per_atom": -1.067, "structure_is_from": "the Materials Project"}], "energy_above_that_mixture_meV_per_atom": 238}, "structure": {"cell": {"a": 4.212, "b": 11.09, "c": 11.645, "beta": 94.93}, "sites": [["C", "2a", 0.0179, 0, 0.1077], ["C", "2a", 0.0459, 0.3795, 0.8715], ["C", "2a", 0.0856, 0.5865, 0.818], ["C", "2a", 0.1768, 0.2621, 0.4671], ["C", "2a", 0.2072, 0.3447, 0.777], ["C", "2a", 0.2247, 0.1594, 0.6523], ["C", "2a", 0.2488, 0.5554, 0.7237], ["C", "2a", 0.2856, 0.2167, 0.7593], ["C", "2a", 0.3068, 0.4344, 0.7035], ["C", "2a", 0.3205, 0.0409, 0.6366], ["C", "2a", 0.4304, 0.1488, 0.8509], ["C", "2a", 0.4707, 0.9761, 0.7276], ["C", "2a", 0.4788, 0.53, 0.1646], ["H", "2a", 0.0344, 0.8112, 0.0712], ["H", "2a", 0.0006, 0.2989, 0.4014], ["H", "2a", 0.1475, 0.0262, 0.0353], ["H", "2a", 0.1963, 0.7226, 0.4454], ["H", "2a", 0.2703, -0.0008, 0.5527], ["H", "2a", 0.3358, 0.6246, 0.6686], ["H", "2a", 0.3663, 0.4795, 0.0924], ["H", "2a", 0.4423, 0.4097, 0.6319], ["H", "2a", 0.4592, 0.3837, 0.286], ["H", "2a", 0.4762, 0.1916, 0.9346], ["O", "2a", 0.4649, 0.2637, 0.4549], ["N", "2a", 0.0475, 0.219, 0.5593], ["Cl", "2a", 0.0098, 0.7381, 0.8439]], "relaxed_in": "r²SCAN+rVV10", "before_relaxation": {"source": "a measured one from the Crystallography Open Database", "space_group": "P2_1", "cell": {"a": 4.301, "b": 11.224, "c": 11.776, "beta": 94.28}, "sites": [["C", "2a", 0.0148, 0, 0.1091], ["C", "2a", 0.0508, 0.3815, 0.8696], ["C", "2a", 0.0897, 0.5858, 0.8185], ["C", "2a", 0.1915, 0.2658, 0.472], ["C", "2a", 0.2152, 0.3479, 0.7775], ["C", "2a", 0.23, 0.1627, 0.6547], ["C", "2a", 0.252, 0.5566, 0.7265], ["C", "2a", 0.2928, 0.2204, 0.759], ["C", "2a", 0.314, 0.4374, 0.7061], ["C", "2a", 0.3188, 0.0458, 0.6394], ["C", "2a", 0.4361, 0.1541, 0.8483], ["C", "2a", 0.4661, 0.9827, 0.7287], ["C", "2a", 0.4768, 0.5363, 0.1662], ["H", "2a", 0.0184, 0.8218, 0.0809], ["H", "2a", 0.0581, 0.2984, 0.412], ["H", "2a", 0.1288, 0.0218, 0.0462], ["H", "2a", 0.1438, 0.731, 0.435], ["H", "2a", 0.2785, 0.0087, 0.5673], ["H", "2a", 0.3209, 0.6169, 0.6777], ["H", "2a", 0.3785, 0.4928, 0.1043], ["H", "2a", 0.4256, 0.4164, 0.6424], ["H", "2a", 0.472, 0.4025, 0.2821], ["H", "2a", 0.4751, 0.1904, 0.9208], ["O", "2a", 0.4727, 0.2667, 0.4608], ["N", "2a", 0.0589, 0.2225, 0.5621], ["Cl", "2a", 0.0088, 0.7358, 0.8446]]}}, "measured": ["Measured at 170 K: a = 4.301 Å, b = 11.224 Å, c = 11.776 Å and β = 94.28° (Du et al., Zeitschrift für Kristallographie - New Crystal Structures, 2023; COD 8107586). The relaxed volume is 4.4% smaller. In the measured cell, the relaxed fractional coordinates put every atom but H within 0.09 Å of its measured place, and every H within 0.28 Å. A measured place of H is often rough, above all where it was found with X-rays, which hardly see H and put it too near the atom that it is bonded to."], "notes_on_the_results": {"notes": ["DFT reaches this structure both by itself and after a learned potential has taken the relaxation's first steps. No distortion of lower symmetry was looked for, except any that an order of spins or orbitals brings, so the crystal may be unstable against one.", "The strongest bonds, judged by their lengths, form separate C₁₃H₁₀ONCl groups, and the shortest contact between those is H–O at 1.82 Å. Between atoms other than H it is O–N at 2.69 Å.", "No moments survive from a start with parallel spins.", "The band gap is direct, at Γ."]}, "run_times": {"relaxation_and_ground_state": ["The learned potential PET-MAD, first guess at the structure, which DFT may not use (52 atoms): 29 s on 4 vCPUs (Intel Xeon).", "r²SCAN+rVV10 single point, 2 runs (52 atoms, 20 k-points, spin-polarised): 26 to 35 s each on 16 vCPUs (Intel Xeon).", "r²SCAN+rVV10 relaxation, 5 runs (52 atoms): from 10 s (12 k-points, 3 steps) to 61 s (20 k-points, 13 steps) on 16 vCPUs, summing to 3.0 min.", "r²SCAN+rVV10 single point with band energies, 2 runs (52 atoms, 20 k-points): 6 s (bands at 5 k-points) and 29 s (bands at 58 k-points) on 16 vCPUs.", "Together these used 75 vCPU-minutes."]}}